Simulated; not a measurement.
{"formula": "La2RuPt3As4", "space_group": "P-4m2", "property": "orbital make-up of the electronic states", "method": {"name": "r²SCAN, with Löwdin's projections of the states", "program": "our DFT code", "known_error": "In our tests on 61 crystals, our DFT code and VASP agreed within 0.05 eV on a centre and 1 point on a share nine times in ten, but another choice of orbitals often changes a share by 10 to 60% of itself, and typically moves a centre by 0.1 eV, or by 0.3 for an early metal's d and 0.7 for a metal's p."}, "notes": ["Our DFT code projects the states on free atoms' orbitals, made orthogonal by Löwdin's method, and our own script averages over energy, so counts and shares are approximate.", "A shell's centre is the mean energy of the middle 80% of its filled states, over all its element's atoms, and its marks are the means around their 10% and 90% points. Its count includes its share of the bonds, so a formally empty shell has one too.", "Energies are from the Fermi level, and states are counted down to −12 eV, or −17 for La 5d, As 4s and As 4p. A shell may have gaps between its marks, so its centre is a mean and needn't be a level. Weight in a distant band can pull a mark far out, and the centre too.", "Densities of states are of both spins, and are converged to about 5%, except beside narrow peaks and in dips. Those at the Fermi level are averaged over about 0.1 eV, so beside a steep edge they take in its tail.", "The rest of the states lies in shells that aren't named, such as most elements' outer s, or in no orbital, as between the atoms. Most metals' empty p shells aren't projected on, so their neighbours' counts and shares take in part of that weight.", "The d shell of La is wide enough to take in part of the neighbours' states, so its weight in the filled states and at the Fermi level can be too high.", "The f shell of La is empty in the free atom, so its count is mixed in from other states, and its weight in the filled states and at the Fermi level depends much on the projection.", "These states are calculated without spin–orbit coupling, which would split Pt 5d.", "The remaining notes are on the crystal's structure and ground state.", "The magnetic orders were compared without spin–orbit coupling, which is strong on Ru, and can change which is lowest.", "r²SCAN can give a metal moments that are too large, or that the real one lacks, and can choose the wrong order."], "values": {"filled_shells": {"La 5d": {"electrons_per_atom": 2.2, "centre_eV": -3.04, "lower_mark_eV": null, "upper_mark_eV": -0.4}, "La 4f": {"electrons_per_atom": 0.2, "centre_eV": -2.03, "lower_mark_eV": -5.3, "upper_mark_eV": -0.3}, "Ru 4d": {"electrons_per_atom": 7.3, "centre_eV": -2.21, "lower_mark_eV": -4.6, "upper_mark_eV": -0.5}, "Pt 5d": {"electrons_per_atom": 8.8, "centre_eV": -4.18, "lower_mark_eV": -6.1, "upper_mark_eV": -2.0}, "As 4s": {"electrons_per_atom": 1.6, "centre_eV": -11.91, "lower_mark_eV": -13.3, "upper_mark_eV": -4.8}, "As 4p": {"electrons_per_atom": 3.5, "centre_eV": -4.59, "lower_mark_eV": -7.0, "upper_mark_eV": -1.2}}, "states_at_the_fermi_level_per_eV_per_atom": 0.27, "mean_states_per_eV_per_atom_in_ranges_from_the_fermi_level": {"−1.5 to 0 eV": 0.5, "−0.3 to 0 eV": 0.47, "0 to 0.3 eV": 0.3, "0 to 1.5 eV": 0.43}, "shares_at_the_fermi_level_percent": {"Ru 4d": 26, "As 4p": 23, "Pt 5d": 19, "La 5d": 18, "As 4s": 4, "La 4f": 3, "the rest": 7}, "states_at_the_fermi_level_per_eV_per_atom_of_its_element": {"La 5d": 0.24, "La 4f": 0.045, "Ru 4d": 0.7, "Pt 5d": 0.17, "As 4s": 0.024, "As 4p": 0.15}}, "structure": {"cell": {"a": 4.389, "c": 10.086}, "sites": [["La", "2g", 0, 0.5, 0.2494], ["Ru", "1a", 0, 0, 0], ["Pt", "1b", 0.5, 0.5, 0], ["Pt", "2g", 0, 0.5, 0.6213], ["As", "1c", 0.5, 0.5, 0.5], ["As", "1d", 0, 0, 0.5], ["As", "2g", 0, 0.5, 0.8689]], "relaxed_in": "r²SCAN", "starting_structure": "a calculated one from the Alexandria database"}, "ground_state": {"method": "r²SCAN", "program": "our DFT code", "energy_above_hull_meV_per_atom": 101, "magnetic_order": "antiferromagnetic"}, "notes_on_the_results": {"notes": ["Part of La 5d lies far down, among the s bands, which pull its lower mark down to −9.1 eV, so that isn't given as a value.", "Within 1.5 eV of the Fermi level the density of states, per eV and atom and averaged over about 0.1 eV, is highest (0.82) at the lower end of that range. Within 1.5 eV of the Fermi level it is lowest (0.26) at +0.05 eV."]}, "run_times": {"this_property": ["Our DFT code, r²SCAN single point with density of states (20 atoms, 6×6×6 k-mesh, 11×11×11 k-mesh for the density of states, spin-polarised): 3.7 min on 16 vCPUs (Intel Xeon)."]}}